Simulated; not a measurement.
{"material": "Pd₃Pb on SiGe(001)", "family": "metallic compounds on silicon and germanium", "design": {"semiconductor": "SiGe", "face": "(001)", "contact": "Pd3Pb"}, "name": "Pd₃Pb on SiGe(001)", "semiconductor": "SiGe", "semiconductor_face": "(001)", "contact": "Pd3Pb", "contact_structure": "relaxed from COD 1538795", "contact_space_group": "Pm-3m", "spin": "none, so any magnetic order is left out", "terminating_element": null, "segregated_element": null, "method": "Periodic cells of alternating semiconductor and contact, each with two interfaces and its own orientation of the contact, which takes the strain. The learned potential PET-MAD chose each cell's endings and arrangement. Our DFT code then relaxed all but the semiconductor's middle in r²SCAN (PAW, 480 eV). A barrier joins r²SCAN's Fermi level to the bulk's HSE06 band edges through the electrostatic potential in that middle, with spin–orbit coupling in the valence edge. It and the interface energy are means of the cell's two interfaces. The interface energy is against the bulk semiconductor and the strained contact, whose strain energy is the learned potential's, at the chemical potentials given, which are in the middle of any range that is left free, and against the pure element for any added atoms. That with no reservoir has each cell at the potentials that favour it least, of those that the two crystals allow. A relaxation has settled once its forces are under 0.12 eV/Å and the next step promises under 0.03 eV, or once they are under 0.35 eV/Å and two steps have gained under 0.03 eV.", "check_against_measurements": {"summary": "This method failed its comparison with measurements on such contacts. Against published barriers of 12 compound contacts on Si and Ge, half of them sputtered nitrides and most with one reading, it was 0.30 eV off (root mean square). The difference between two contacts was 0.36 eV off, which is worse than the 0.26 eV of predicting none, and had the right sign in only 7 of 18 pairs that differ by 0.2 eV or more. Three of the nitrides, including the worst miss, had an amorphous layer at the interface, which the calculation lacks, but it fails without them too. SiGe and interface energies are unchecked. So these values are this method's, and aren't known to be a real contact's.", "properties": {}}, "notes": ["every interface is clean and at 0 K; the search lets the outer 3 to 4 Å of each crystal mix, which for a reactive metal can take up most or all of the contact, as that may be only 11 Å thick", "the search is short and can miss the lowest arrangement, and the barriers have no image lowering or band bending", "the k-mesh is shifted to leave out the zone's centre, so states at a band's very edge aren't sampled; a negative barrier means that the Fermi level lies in the band, and its size is rough", "VASP supplied the band edges' small steps from the k-mesh to the true extrema, and the spin–orbit shift", "SiGe is an ordered crystal, which stands for the alloy with equal parts"], "caution": "Some of these results are doubtful; see the notes after them.", "electron_barrier_eV": 0.77, "hole_barrier_eV": 0.26, "hse06_band_gap_eV": 1.03, "interface_energy_J_per_m2": -0.2, "interface_energy_with_no_reservoir_J_per_m2": 0.04, "values_are": "means over the cells", "cells_without_a_result": 0, "barrier_standard_error_eV": 0.07, "barrier_standard_error_is": "from the 0.14 eV by which such a contact's cells usually scatter", "chemical_potentials_against_the_elements_eV": {"Si": 0.01, "Ge": 0.01, "Pd": -0.21, "Pb": -0.67}, "cells": [{"contact_face": "(100)", "contact_strains_percent": [-3.7, -3.7], "area_angstrom2": 76.9, "formula": "Ge45Pb15Pd59Si50", "electron_barrier_eV": 0.81, "hole_barrier_eV": 0.22, "interface_energy_J_per_m2": -0.4, "k_mesh": [4, 4, 1], "largest_force_eV_per_angstrom": 0.077, "relaxation_settled": true, "thickest_mixed_layer_angstrom": 4.1, "contact_atoms": 74, "contact_atoms_over_3.6_angstrom_from_the_semiconductors": 34, "structure_from_the_learned_potential": {"lattice_angstrom": [[3.921, 7.841, 0.0], [-7.841, 3.921, 0.0], [0.769, 3.853, 42.171]], "species": ["Pb", "Pb", "Pb", "Pb", "Pb", "Pd", "Pd", "Pd", "Pd", "Pd", "Pd", "Pd", "Si", "Si", "Pd", "Pd", "Si", "Pd", "Si", "Pd", "Pd", "Si", "Pd", "Ge", "Pd", "Pd", "Ge", "Pd", "Pd", "Ge", "Ge", "Ge", "Si", "Si", "Si", "Si", "Si", "Ge", "Ge", "Ge", "Ge", "Ge", "Si", "Si", "Si", "Si", "Si", "Ge", "Ge", "Ge", "Ge", "Ge", "Si", "Si", "Si", "Si", "Si", "Ge", "Ge", "Ge", "Ge", "Ge", "Si", "Si", "Si", "Si", "Si", "Ge", "Ge", "Ge", "Ge", "Ge", "Si", "Si", "Si", "Si", "Si", "Ge", "Ge", "Ge", "Ge", "Ge", "Si", "Si", "Si", "Si", "Si", "Ge", "Ge", "Ge", "Ge", "Ge", "Si", "Si", "Si", "Si", "Si", "Ge", "Ge", "Ge", "Ge", "Ge", "Si", "Si", "Si", "Si", "Si", "Pd", "Ge", "Pd", "Pd", "Pd", "Ge", "Pd", "Pd", "Pd", "Pd", "Ge", "Si", "Si", "Ge", "Si", "Pd", "Pd", "Pd", "Pd", "Ge", "Si", "Si", "Pd", "Pd", "Pd", "Pd", "Pd", "Pb", "Pb", "Pb", "Pb", "Pb", "Pd", "Pd", "Pd", "Pd", "Pd", "Pd", "Pd", "Pd", "Pd", "Pd", "Pd", "Pb", "Pd", "Pb", "Pd", "Pb", "Pd", "Pb", "Pd", "Pb", "Pd", "Pd", "Pd", "Pd", "Pd", "Pd", "Pd", "Pd", "Pd", "Pd"], "cartesian_positions_angstrom": [[-6.614, 6.313, -16.349], [-1.145, 5.678, -16.214], [2.101, 7.813, -16.142], [-4.471, 3.518, -16.207], [-3.757, 8.711, -16.09], [-0.876, 8.448, -16.162], [-1.6, 2.847, -16.184], [0.434, 4.188, -14.316], [-2.094, 10.242, -14.146], [-4.98, 6.771, -14.217], [-3.25, 1.639, -14.022], [-0.373, 1.451, -13.986], [-1.329, 7.995, -13.877], [-1.776, 3.534, -13.922], [1.115, 6.755, -13.738], [-4.007, 4.363, -13.524], [-5.349, 8.814, -13.098], [-1.586, 5.758, -12.968], [-6.236, 4.728, -12.885], [-4.133, 10.897, -12.453], [-3.197, 8.02, -12.299], [1.939, 8.511, -12.17], [-0.301, 8.047, -11.68], [0.083, 4.135, -11.66], [-2.338, 3.254, -11.594], [-5.562, 6.807, -11.45], [-3.262, 5.773, -11.051], [-0.132, 1.633, -10.856], [-5.164, 4.142, -10.765], [-3.848, 9.6, -10.439], [0.093, 6.142, -10.228], [0.02, 9.802, -10.062], [-6.205, 5.855, -9.227], [-1.703, 1.986, -9.091], [-1.931, 5.898, -9.008], [2.084, 5.88, -8.981], [-2.023, 9.831, -8.913], [-5.907, 4.011, -7.639], [2.019, 7.869, -7.64], [-5.911, 7.778, -7.7], [-1.908, 3.913, -7.646], [-1.995, 7.824, -7.586], [0.021, 7.843, -6.262], [-3.905, 3.929, -6.281], [-3.972, 7.822, -6.25], [0.008, 0.015, -6.216], [0.016, 3.924, -6.238], [-3.921, 1.96, -4.852], [-3.921, 5.881, -4.852], [-3.921, 9.802, -4.852], [0.0, 1.96, -4.852], [0.0, 5.881, -4.852], [1.96, 5.881, -3.465], [-1.96, 1.96, -3.465], [-1.96, 5.881, -3.465], [-1.96, 9.802, -3.465], [-5.881, 5.881, -3.465], [1.96, 7.841, -2.079], [-1.96, 3.921, -2.079], [-1.96, 7.841, -2.079], [-5.881, 3.921, -2.079], [1.96, 3.921, -2.079], [-3.921, 7.841, -0.693], [0.0, 0.0, -0.693], [0.0, 3.921, -0.693], [0.0, 7.841, -0.693], [-3.921, 3.921, -0.693], [-3.921, 9.802, 0.693], [0.0, 1.96, 0.693], [0.0, 5.881, 0.693], [-3.921, 1.96, 0.693], [-3.921, 5.881, 0.693], [-1.96, 5.881, 2.079], [-1.96, 9.802, 2.079], [-5.881, 5.881, 2.079], [1.96, 5.881, 2.079], [-1.96, 1.96, 2.079], [-1.96, 7.841, 3.465], [-5.881, 3.921, 3.465], [1.96, 3.921, 3.465], [1.96, 7.841, 3.465], [-1.96, 3.921, 3.465], [0.0, 3.921, 4.852], [0.0, 7.841, 4.852], [-3.921, 3.921, 4.852], [-3.921, 7.841, 4.852], [0.0, 0.0, 4.852], [0.011, 5.88, 6.245], [-3.953, 1.966, 6.226], [-3.915, 5.883, 6.252], [-3.93, 9.801, 6.255], [0.018, 1.948, 6.24], [-1.982, 1.942, 7.573], [-1.944, 5.9, 7.634], [-1.974, 9.839, 7.653], [1.955, 5.823, 7.668], [-5.869, 5.847, 7.67], [-1.954, 3.889, 8.97], [1.936, 7.839, 8.98], [-1.945, 7.872, 9.013], [1.898, 3.86, 9.088], [-5.84, 3.918, 9.123], [-3.896, 7.686, 10.387], [-0.029, 0.277, 10.446], [-3.813, 3.868, 10.489], [-0.038, 7.792, 10.504], [-0.102, 3.851, 10.503], [-2.318, 1.707, 10.968], [-4.353, 9.854, 11.282], [-0.86, 5.812, 11.658], [-3.825, 5.84, 11.838], [0.234, 2.051, 12.077], [1.418, 5.942, 12.56], [-2.873, 8.368, 12.716], [-3.465, 3.331, 12.837], [0.053, 8.139, 12.966], [-3.476, 11.185, 13.205], [-5.56, 4.992, 13.438], [-1.72, 1.49, 13.431], [-1.396, 9.967, 13.607], [1.284, 3.719, 13.695], [-2.246, 6.246, 13.726], [-1.234, 4.187, 14.416], [2.007, 7.26, 14.824], [-4.376, 6.915, 14.78], [0.115, 1.723, 14.994], [-3.979, 9.459, 15.01], [-0.156, 6.328, 15.121], [-3.622, 4.519, 15.141], [-3.193, 2.089, 15.26], [-1.705, 8.125, 15.359], [-5.874, 3.181, 15.659], [1.224, 4.568, 16.03], [-3.916, 4.328, 17.456], [-1.12, 3.845, 17.448], [-6.827, 4.937, 17.588], [-3.528, 7.201, 17.528], [-0.508, 9.299, 17.646], [2.062, 6.649, 17.651], [-0.036, 2.461, 19.648], [-2.772, 2.798, 19.608], [-2.355, 5.532, 19.544], [-5.114, 5.958, 19.574], [-4.735, 8.724, 19.538], [0.386, 5.185, 19.458], [0.742, 7.928, 19.695], [-2.016, 8.282, 19.669], [-5.524, 3.209, 19.586], [3.539, 7.574, 19.707], [-1.604, 1.28, 21.81], [-1.204, 4.008, 21.731], [-3.928, 4.386, 21.739], [-3.563, 7.108, 21.737], [1.535, 3.612, 21.69], [1.917, 6.341, 21.722], [-0.832, 6.712, 21.743], [-0.426, 9.5, 21.789], [-3.148, 9.87, 21.752], [-6.661, 4.788, 21.774], [-0.003, 2.394, 23.918], [-2.744, 2.85, 23.919], [-2.394, 5.571, 23.928], [-5.133, 5.972, 23.878], [-4.746, 8.698, 23.791], [0.343, 5.126, 23.864], [0.756, 7.905, 23.88], [-1.998, 8.313, 23.917], [-5.522, 3.234, 23.918], [3.507, 7.513, 23.854]]}, "structure_relaxed_in_r2scan": {"lattice_angstrom": [[3.921, 7.841, 0.0], [-7.841, 3.921, 0.0], [0.789, 3.867, 42.151]], "species": ["Pb", "Pb", "Pb", "Pb", "Pb", "Pd", "Pd", "Pd", "Pd", "Pd", "Pd", "Pd", "Si", "Si", "Pd", "Pd", "Si", "Pd", "Si", "Pd", "Pd", "Si", "Pd", "Ge", "Pd", "Pd", "Ge", "Pd", "Pd", "Ge", "Ge", "Ge", "Si", "Si", "Si", "Si", "Si", "Ge", "Ge", "Ge", "Ge", "Ge", "Si", "Si", "Si", "Si", "Si", "Ge", "Ge", "Ge", "Ge", "Ge", "Si", "Si", "Si", "Si", "Si", "Ge", "Ge", "Ge", "Ge", "Ge", "Si", "Si", "Si", "Si", "Si", "Ge", "Ge", "Ge", "Ge", "Ge", "Si", "Si", "Si", "Si", "Si", "Ge", "Ge", "Ge", "Ge", "Ge", "Si", "Si", "Si", "Si", "Si", "Ge", "Ge", "Ge", "Ge", "Ge", "Si", "Si", "Si", "Si", "Si", "Ge", "Ge", "Ge", "Ge", "Ge", "Si", "Si", "Si", "Si", "Si", "Pd", "Ge", "Pd", "Pd", "Pd", "Ge", "Pd", "Pd", "Pd", "Pd", "Ge", "Si", "Si", "Ge", "Si", "Pd", "Pd", "Pd", "Pd", "Ge", "Si", "Si", "Pd", "Pd", "Pd", "Pd", "Pd", "Pb", "Pb", "Pb", "Pb", "Pb", "Pd", "Pd", "Pd", "Pd", "Pd", "Pd", "Pd", "Pd", "Pd", "Pd", "Pd", "Pb", "Pd", "Pb", "Pd", "Pb", "Pd", "Pb", "Pd", "Pb", "Pd", "Pd", "Pd", "Pd", "Pd", "Pd", "Pd", "Pd", "Pd", "Pd"], "cartesian_positions_angstrom": [[-6.64, 6.307, -16.366], [-1.176, 5.679, -16.232], [2.049, 7.821, -16.132], [-4.47, 3.507, -16.171], [-3.765, 8.694, -16.086], [-0.893, 8.45, -16.158], [-1.604, 2.835, -16.155], [0.404, 4.212, -14.358], [-2.102, 10.2, -14.117], [-5.041, 6.73, -14.221], [-3.243, 1.618, -13.996], [-0.38, 1.498, -13.901], [-1.304, 7.975, -13.877], [-1.796, 3.547, -13.879], [1.147, 6.735, -13.68], [-4.033, 4.333, -13.458], [-5.344, 8.782, -13.099], [-1.576, 5.768, -12.974], [-6.251, 4.679, -12.829], [-4.138, 10.883, -12.46], [-3.196, 7.996, -12.328], [1.944, 8.504, -12.138], [-0.286, 8.011, -11.67], [0.09, 4.147, -11.703], [-2.341, 3.294, -11.518], [-5.551, 6.826, -11.435], [-3.263, 5.778, -11.021], [-0.117, 1.654, -10.867], [-5.211, 4.156, -10.691], [-3.846, 9.562, -10.436], [0.107, 6.118, -10.194], [0.028, 9.766, -10.067], [-6.225, 5.885, -9.214], [-1.695, 2.005, -9.085], [-1.916, 5.895, -8.98], [2.103, 5.877, -8.973], [-2.021, 9.803, -8.915], [-5.904, 4.006, -7.657], [2.022, 7.873, -7.644], [-5.909, 7.781, -7.687], [-1.915, 3.913, -7.631], [-1.99, 7.817, -7.567], [0.028, 7.842, -6.253], [-3.909, 3.926, -6.272], [-3.966, 7.821, -6.239], [0.009, 0.017, -6.216], [0.012, 3.928, -6.229], [-3.921, 1.96, -4.852], [-3.921, 5.881, -4.852], [-3.921, 9.802, -4.852], [0.0, 1.96, -4.852], [0.0, 5.881, -4.852], [1.96, 5.881, -3.465], [-1.96, 1.96, -3.465], [-1.96, 5.881, -3.465], [-1.96, 9.802, -3.465], [-5.881, 5.881, -3.465], [1.96, 7.841, -2.079], [-1.96, 3.921, -2.079], [-1.96, 7.841, -2.079], [-5.881, 3.921, -2.079], [1.96, 3.921, -2.079], [-3.921, 7.841, -0.693], [0.0, 0.0, -0.693], [0.0, 3.921, -0.693], [0.0, 7.841, -0.693], [-3.921, 3.921, -0.693], [-3.921, 9.802, 0.693], [0.0, 1.96, 0.693], [0.0, 5.881, 0.693], [-3.921, 1.96, 0.693], [-3.921, 5.881, 0.693], [-1.96, 5.881, 2.079], [-1.96, 9.802, 2.079], [-5.881, 5.881, 2.079], [1.96, 5.881, 2.079], [-1.96, 1.96, 2.079], [-1.96, 7.841, 3.465], [-5.881, 3.921, 3.465], [1.96, 3.921, 3.465], [1.96, 7.841, 3.465], [-1.96, 3.921, 3.465], [0.0, 3.921, 4.852], [0.0, 7.841, 4.852], [-3.921, 3.921, 4.852], [-3.921, 7.841, 4.852], [0.0, 0.0, 4.852], [0.008, 5.878, 6.242], [-3.956, 1.969, 6.215], [-3.922, 5.885, 6.246], [-3.93, 9.802, 6.254], [0.011, 1.951, 6.234], [-1.992, 1.947, 7.55], [-1.95, 5.9, 7.612], [-1.969, 9.837, 7.64], [1.952, 5.82, 7.66], [-5.876, 5.862, 7.65], [-1.933, 3.891, 8.963], [1.93, 7.85, 8.963], [-1.942, 7.868, 8.995], [1.892, 3.864, 9.092], [-5.834, 3.93, 9.095], [-3.878, 7.697, 10.361], [-0.024, 0.294, 10.388], [-3.823, 3.927, 10.453], [-0.056, 7.731, 10.497], [-0.09, 3.84, 10.496], [-2.344, 1.618, 11.014], [-4.326, 9.878, 11.258], [-0.86, 5.787, 11.687], [-3.861, 5.863, 11.838], [0.201, 2.033, 12.06], [1.45, 5.936, 12.57], [-2.866, 8.359, 12.694], [-3.504, 3.345, 12.768], [0.038, 8.105, 12.977], [-3.433, 11.149, 13.201], [-5.584, 5.059, 13.495], [-1.761, 1.548, 13.43], [-1.391, 9.948, 13.612], [1.288, 3.702, 13.696], [-2.276, 6.25, 13.734], [-1.252, 4.167, 14.345], [2.007, 7.318, 14.818], [-4.35, 6.947, 14.818], [0.092, 1.681, 14.968], [-4.008, 9.483, 15.045], [-0.136, 6.318, 15.065], [-3.631, 4.545, 15.162], [-3.26, 2.128, 15.218], [-1.699, 8.121, 15.319], [-5.872, 3.204, 15.66], [1.192, 4.584, 16.009], [-3.89, 4.292, 17.487], [-1.099, 3.853, 17.511], [-6.818, 4.921, 17.623], [-3.516, 7.19, 17.569], [-0.509, 9.294, 17.665], [2.056, 6.608, 17.683], [-0.013, 2.466, 19.659], [-2.758, 2.799, 19.639], [-2.349, 5.516, 19.55], [-5.082, 5.93, 19.579], [-4.735, 8.709, 19.531], [0.386, 5.2, 19.457], [0.762, 7.949, 19.682], [-2.002, 8.26, 19.669], [-5.5, 3.199, 19.593], [3.556, 7.568, 19.696], [-1.593, 1.261, 21.822], [-1.193, 3.987, 21.755], [-3.916, 4.386, 21.794], [-3.544, 7.113, 21.758], [1.564, 3.601, 21.684], [1.936, 6.334, 21.726], [-0.81, 6.679, 21.713], [-0.42, 9.488, 21.795], [-3.127, 9.873, 21.749], [-6.656, 4.794, 21.788], [-0.006, 2.395, 23.95], [-2.739, 2.837, 23.936], [-2.377, 5.576, 23.94], [-5.132, 5.975, 23.913], [-4.713, 8.694, 23.815], [0.362, 5.112, 23.858], [0.744, 7.885, 23.877], [-1.981, 8.296, 23.921], [-5.527, 3.235, 23.93], [3.513, 7.514, 23.864]]}}, {"contact_face": "(100)", "contact_strains_percent": [-3.7, -3.7], "area_angstrom2": 61.5, "formula": "Ge36Pb12Pd45Si40", "electron_barrier_eV": 0.77, "hole_barrier_eV": 0.27, "interface_energy_J_per_m2": -0.35, "k_mesh": [4, 4, 1], "largest_force_eV_per_angstrom": 0.064, "relaxation_settled": true, "thickest_mixed_layer_angstrom": 3.3, "contact_atoms": 57, "contact_atoms_over_3.6_angstrom_from_the_semiconductors": 25, "structure_from_the_learned_potential": {"lattice_angstrom": [[7.841, 0.0, 0.0], [0.0, 7.841, 0.0], [0.313, 0.928, 41.264]], "species": ["Pb", "Pb", "Pb", "Pb", "Pd", "Pd", "Pd", "Pd", "Pd", "Pd", "Si", "Si", "Si", "Ge", "Pd", "Pd", "Pd", "Pd", "Pd", "Si", "Ge", "Ge", "Ge", "Si", "Si", "Si", "Si", "Ge", "Ge", "Ge", "Ge", "Si", "Si", "Si", "Si", "Ge", "Ge", "Ge", "Ge", "Si", "Si", "Si", "Si", "Ge", "Ge", "Ge", "Ge", "Si", "Si", "Si", "Si", "Ge", "Ge", "Ge", "Ge", "Si", "Si", "Si", "Si", "Ge", "Ge", "Ge", "Ge", "Si", "Si", "Si", "Si", "Ge", "Ge", "Ge", "Ge", "Si", "Si", "Si", "Si", "Ge", "Ge", "Ge", "Ge", "Si", "Ge", "Si", "Ge", "Pd", "Pd", "Si", "Pd", "Pd", "Ge", "Pd", "Si", "Pd", "Si", "Si", "Si", "Pd", "Pd", "Si", "Ge", "Pd", "Pd", "Pd", "Pd", "Pd", "Pb", "Pd", "Pb", "Pb", "Pb", "Pd", "Pd", "Pd", "Pd", "Pd", "Pd", "Pd", "Pd", "Pb", "Pb", "Pb", "Pb", "Pd", "Pd", "Pd", "Pd", "Pd", "Pd", "Pd", "Pd", "Pd", "Pd", "Pd", "Pd"], "cartesian_positions_angstrom": [[7.71, 7.829, -15.626], [4.027, 7.815, -15.612], [7.681, 3.903, -15.598], [4.057, 3.91, -15.576], [1.942, 5.841, -15.3], [1.952, 1.965, -15.29], [7.301, 5.907, -13.634], [7.326, 1.905, -13.626], [4.426, 1.882, -13.609], [4.392, 5.917, -13.572], [5.882, 7.826, -12.921], [1.92, 5.904, -12.875], [1.941, 1.916, -12.861], [5.867, 3.897, -12.744], [0.486, 3.917, -11.986], [3.433, 3.856, -11.933], [3.344, 7.856, -11.872], [0.451, 7.823, -11.89], [5.796, 0.026, -10.56], [3.872, 1.972, -10.493], [3.881, 5.807, -10.44], [0.04, 2.011, -10.431], [0.061, 5.818, -10.425], [5.827, 2.054, -9.097], [5.889, 5.831, -9.062], [2.01, 1.932, -9.038], [1.976, 5.903, -8.985], [5.874, 0.027, -7.685], [1.968, 3.908, -7.647], [5.876, 3.93, -7.598], [1.965, 0.01, -7.607], [3.903, 3.921, -6.236], [3.934, 0.002, -6.253], [0.019, 3.917, -6.245], [-0.015, 0.006, -6.26], [3.921, 5.881, -4.852], [3.921, 1.96, -4.852], [0.0, 5.881, -4.852], [0.0, 1.96, -4.852], [5.881, 1.96, -3.465], [5.881, 5.881, -3.465], [1.96, 1.96, -3.465], [1.96, 5.881, -3.465], [5.881, 3.921, -2.079], [5.881, 0.0, -2.079], [1.96, 3.921, -2.079], [1.96, 0.0, -2.079], [0.0, 0.0, -0.693], [0.0, 3.921, -0.693], [3.921, 0.0, -0.693], [3.921, 3.921, -0.693], [0.0, 1.96, 0.693], [0.0, 5.881, 0.693], [3.921, 1.96, 0.693], [3.921, 5.881, 0.693], [1.96, 5.881, 2.079], [1.96, 1.96, 2.079], [5.881, 5.881, 2.079], [5.881, 1.96, 2.079], [1.96, 0.0, 3.465], [1.96, 3.921, 3.465], [5.881, 0.0, 3.465], [5.881, 3.921, 3.465], [3.921, 3.921, 4.852], [3.921, 0.0, 4.852], [7.841, 3.921, 4.852], [7.841, 0.0, 4.852], [3.922, 5.883, 6.274], [3.932, 1.952, 6.222], [7.839, 5.885, 6.255], [7.835, 1.959, 6.232], [1.972, 1.902, 7.585], [5.876, 1.972, 7.637], [1.949, 5.873, 7.667], [5.894, 5.91, 7.693], [1.851, 3.833, 8.948], [5.769, 3.911, 9.05], [6.036, 0.057, 9.064], [2.031, 7.847, 9.061], [3.75, 3.99, 10.398], [7.754, 3.675, 10.517], [0.138, 0.164, 10.515], [4.079, 0.236, 10.537], [2.785, 2.053, 11.589], [3.298, 5.971, 11.637], [7.824, 5.94, 11.577], [5.403, 2.579, 11.777], [0.126, 1.779, 12.218], [5.57, 6.08, 12.414], [1.408, 4.251, 12.535], [3.777, 3.962, 13.059], [4.27, 0.251, 13.327], [2.045, 1.55, 13.818], [6.211, 1.798, 13.978], [0.251, 5.57, 14.094], [5.93, 4.327, 14.189], [0.207, 0.102, 14.623], [2.582, 7.167, 14.835], [5.802, 6.839, 14.924], [3.996, 2.454, 14.973], [0.372, 2.889, 14.955], [2.449, 4.836, 15.02], [2.26, 6.773, 17.176], [2.256, 2.895, 17.256], [4.362, 4.703, 17.137], [6.18, 6.812, 17.325], [0.204, 4.732, 17.229], [4.255, 0.936, 17.293], [0.231, 1.027, 17.276], [2.265, 4.844, 19.355], [2.248, 0.896, 19.349], [6.16, 4.81, 19.356], [6.178, 0.941, 19.382], [0.304, 6.783, 19.35], [0.309, 2.879, 19.392], [4.204, 6.784, 19.363], [4.201, 2.878, 19.372], [0.311, 4.836, 21.482], [0.303, 0.903, 21.494], [4.196, 4.831, 21.491], [4.205, 0.907, 21.487], [2.253, 6.796, 21.496], [2.255, 2.862, 21.514], [6.174, 6.783, 21.469], [6.173, 2.88, 21.482], [2.257, 4.83, 23.675], [2.257, 0.915, 23.67], [6.172, 4.837, 23.571], [6.173, 0.909, 23.565], [0.306, 6.788, 23.632], [0.302, 2.878, 23.639], [4.203, 6.789, 23.637], [4.209, 2.876, 23.649]]}, "structure_relaxed_in_r2scan": {"lattice_angstrom": [[7.841, 0.0, 0.0], [0.0, 7.841, 0.0], [0.467, 0.898, 41.21]], "species": ["Pb", "Pb", "Pb", "Pb", "Pd", "Pd", "Pd", "Pd", "Pd", "Pd", "Si", "Si", "Si", "Ge", "Pd", "Pd", "Pd", "Pd", "Pd", "Si", "Ge", "Ge", "Ge", "Si", "Si", "Si", "Si", "Ge", "Ge", "Ge", "Ge", "Si", "Si", "Si", "Si", "Ge", "Ge", "Ge", "Ge", "Si", "Si", "Si", "Si", "Ge", "Ge", "Ge", "Ge", "Si", "Si", "Si", "Si", "Ge", "Ge", "Ge", "Ge", "Si", "Si", "Si", "Si", "Ge", "Ge", "Ge", "Ge", "Si", "Si", "Si", "Si", "Ge", "Ge", "Ge", "Ge", "Si", "Si", "Si", "Si", "Ge", "Ge", "Ge", "Ge", "Si", "Ge", "Si", "Ge", "Pd", "Pd", "Si", "Pd", "Pd", "Ge", "Pd", "Si", "Pd", "Si", "Si", "Si", "Pd", "Pd", "Si", "Ge", "Pd", "Pd", "Pd", "Pd", "Pd", "Pb", "Pd", "Pb", "Pb", "Pb", "Pd", "Pd", "Pd", "Pd", "Pd", "Pd", "Pd", "Pd", "Pb", "Pb", "Pb", "Pb", "Pd", "Pd", "Pd", "Pd", "Pd", "Pd", "Pd", "Pd", "Pd", "Pd", "Pd", "Pd"], "cartesian_positions_angstrom": [[7.589, 7.836, -15.6], [3.904, 7.82, -15.549], [7.567, 3.904, -15.591], [3.942, 3.922, -15.434], [1.824, 5.856, -15.308], [1.837, 1.966, -15.303], [7.21, 5.874, -13.646], [7.248, 1.948, -13.63], [4.37, 1.794, -13.476], [4.326, 6.011, -13.425], [5.898, 7.827, -12.944], [1.783, 5.9, -12.861], [1.82, 1.95, -12.852], [5.782, 3.902, -12.661], [0.434, 3.926, -11.976], [3.368, 3.842, -11.887], [2.983, 7.873, -11.77], [0.242, 7.826, -11.845], [5.51, 0.025, -10.638], [3.905, 1.976, -10.499], [3.92, 5.785, -10.452], [0.104, 2.019, -10.393], [0.12, 5.815, -10.385], [5.873, 2.031, -9.136], [5.931, 5.839, -9.096], [2.069, 1.94, -9.024], [2.039, 5.902, -8.978], [5.909, 0.021, -7.69], [1.996, 3.909, -7.634], [5.904, 3.921, -7.636], [2.001, 0.014, -7.606], [3.938, 3.92, -6.238], [3.961, 0.001, -6.247], [0.03, 3.917, -6.247], [0.021, 0.004, -6.25], [3.921, 5.881, -4.852], [3.921, 1.96, -4.852], [0.0, 5.881, -4.852], [0.0, 1.96, -4.852], [5.881, 1.96, -3.465], [5.881, 5.881, -3.465], [1.96, 1.96, -3.465], [1.96, 5.881, -3.465], [5.881, 3.921, -2.079], [5.881, 0.0, -2.079], [1.96, 3.921, -2.079], [1.96, 0.0, -2.079], [0.0, 0.0, -0.693], [0.0, 3.921, -0.693], [3.921, 0.0, -0.693], [3.921, 3.921, -0.693], [0.0, 1.96, 0.693], [0.0, 5.881, 0.693], [3.921, 1.96, 0.693], [3.921, 5.881, 0.693], [1.96, 5.881, 2.079], [1.96, 1.96, 2.079], [5.881, 5.881, 2.079], [5.881, 1.96, 2.079], [1.96, 0.0, 3.465], [1.96, 3.921, 3.465], [5.881, 0.0, 3.465], [5.881, 3.921, 3.465], [3.921, 3.921, 4.852], [3.921, 0.0, 4.852], [7.841, 3.921, 4.852], [7.841, 0.0, 4.852], [3.928, 5.885, 6.281], [3.935, 1.956, 6.216], [7.844, 5.89, 6.26], [7.838, 1.964, 6.233], [1.981, 1.94, 7.578], [5.874, 1.968, 7.625], [1.951, 5.897, 7.674], [5.901, 5.927, 7.691], [1.86, 3.866, 8.979], [5.75, 3.915, 9.034], [6.04, 0.071, 9.081], [2.054, 7.894, 9.067], [3.776, 3.968, 10.429], [7.728, 3.713, 10.509], [0.157, 0.222, 10.507], [4.104, 0.265, 10.574], [2.742, 2.061, 11.619], [3.319, 5.981, 11.592], [7.794, 5.994, 11.593], [5.376, 2.491, 11.801], [0.103, 1.82, 12.238], [5.566, 6.09, 12.444], [1.393, 4.278, 12.5], [3.775, 3.958, 13.041], [4.253, 0.237, 13.349], [2.09, 1.594, 13.896], [6.2, 1.797, 14.039], [0.24, 5.594, 14.079], [5.923, 4.287, 14.134], [0.231, 0.138, 14.558], [2.524, 7.1, 14.8], [5.847, 6.831, 14.93], [4.048, 2.463, 15.014], [0.35, 2.908, 14.95], [2.456, 4.782, 14.988], [2.278, 6.686, 17.172], [2.22, 2.87, 17.236], [4.378, 4.623, 17.105], [6.139, 6.764, 17.346], [0.173, 4.701, 17.221], [4.21, 0.866, 17.251], [0.235, 0.955, 17.273], [2.244, 4.804, 19.337], [2.239, 0.871, 19.304], [6.147, 4.792, 19.358], [6.146, 0.898, 19.357], [0.281, 6.751, 19.334], [0.273, 2.845, 19.356], [4.18, 6.74, 19.37], [4.188, 2.849, 19.322], [0.312, 4.805, 21.491], [0.268, 0.871, 21.474], [4.176, 4.796, 21.503], [4.219, 0.887, 21.493], [2.244, 6.792, 21.459], [2.244, 2.806, 21.465], [6.156, 6.741, 21.485], [6.155, 2.869, 21.46], [2.273, 4.814, 23.666], [2.266, 0.887, 23.652], [6.157, 4.802, 23.623], [6.173, 0.895, 23.59], [0.318, 6.765, 23.61], [0.322, 2.855, 23.607], [4.188, 6.761, 23.657], [4.182, 2.856, 23.673]]}}, {"contact_face": "(110)", "contact_strains_percent": [2.1, -3.7], "area_angstrom2": 92.2, "formula": "Ge50Pb16Pd57Si54", "electron_barrier_eV": 0.77, "hole_barrier_eV": 0.26, "interface_energy_J_per_m2": -0.03, "depth_of_the_deepest_atom_whose_bonding_differs_from_the_bulks_angstrom": 4.2, "k_mesh": [4, 2, 1], "largest_force_eV_per_angstrom": 0.071, "relaxation_settled": true, "thickest_mixed_layer_angstrom": 4.7, "contact_atoms": 73, "contact_atoms_over_3.6_angstrom_from_the_semiconductors": 26, "structure_from_the_learned_potential": {"lattice_angstrom": [[7.841, 0.0, 0.0], [0.0, 11.762, 0.0], [-3.047, 5.807, 36.876]], "species": ["Pd", "Pd", "Pd", "Pd", "Pb", "Pb", "Pd", "Pd", "Pd", "Pb", "Si", "Pb", "Pd", "Si", "Si", "Si", "Si", "Pd", "Pd", "Pd", "Pd", "Pd", "Ge", "Pd", "Pd", "Pd", "Ge", "Si", "Pd", "Ge", "Pd", "Ge", "Ge", "Ge", "Pd", "Ge", "Pd", "Si", "Si", "Si", "Si", "Si", "Si", "Ge", "Ge", "Ge", "Ge", "Ge", "Ge", "Si", "Si", "Si", "Si", "Si", "Si", "Ge", "Ge", "Ge", "Ge", "Ge", "Ge", "Si", "Si", "Si", "Si", "Si", "Si", "Ge", "Ge", "Ge", "Ge", "Ge", "Ge", "Si", "Si", "Si", "Si", "Si", "Si", "Ge", "Ge", "Ge", "Ge", "Ge", "Ge", "Si", "Si", "Si", "Si", "Si", "Si", "Ge", "Ge", "Ge", "Ge", "Ge", "Ge", "Si", "Si", "Si", "Si", "Si", "Si", "Ge", "Ge", "Ge", "Ge", "Ge", "Ge", "Si", "Si", "Si", "Si", "Si", "Si", "Ge", "Ge", "Pd", "Ge", "Ge", "Ge", "Ge", "Pd", "Si", "Pd", "Si", "Pd", "Ge", "Pd", "Pd", "Pd", "Pd", "Pd", "Pd", "Si", "Si", "Pd", "Si", "Si", "Pb", "Pb", "Pd", "Pd", "Pb", "Pb", "Pd", "Pd", "Pd", "Pd", "Pd", "Pd", "Pd", "Pd", "Pb", "Pb", "Pb", "Pb", "Pd", "Pd", "Pd", "Pd", "Pd", "Pd", "Pd", "Pd", "Pd", "Pd", "Pd", "Pd", "Pb", "Pb", "Pb", "Pb", "Pd", "Pd", "Pd", "Pd"], "cartesian_positions_angstrom": [[0.903, 2.186, -16.206], [4.804, 2.483, -15.922], [1.063, 10.942, -16.083], [4.712, 11.156, -16.174], [1.11, 5.972, -15.656], [4.94, 6.302, -15.965], [-0.306, 8.322, -15.155], [3.079, 8.758, -15.364], [2.322, 3.829, -14.336], [6.802, 0.644, -14.654], [5.377, 9.399, -14.823], [2.85, 0.895, -14.652], [7.004, 3.596, -14.419], [4.682, 3.449, -13.696], [1.308, 9.813, -14.036], [3.249, 5.567, -12.855], [7.175, 7.008, -13.019], [3.92, 10.343, -13.149], [1.786, 7.613, -13.151], [6.918, 9.472, -12.774], [4.821, 7.539, -13.376], [5.662, 5.172, -12.267], [0.528, 2.801, -12.525], [3.039, 2.864, -11.858], [5.91, 2.34, -11.856], [0.765, 5.235, -12.299], [5.888, -0.229, -11.778], [2.618, 0.426, -11.792], [1.52, 10.073, -11.614], [3.513, 8.352, -11.363], [0.332, 0.829, -10.916], [3.815, 6.021, -10.402], [7.745, 6.4, -10.278], [7.59, 8.987, -10.29], [3.975, 10.564, -10.339], [4.106, 1.464, -10.018], [8.181, 3.451, -10.068], [1.869, 5.834, -8.998], [6.331, 1.969, -9.207], [1.986, 9.78, -9.105], [5.781, 5.92, -9.001], [5.739, 9.813, -8.978], [1.894, 1.894, -9.118], [1.917, 3.855, -7.633], [6.05, 0.037, -7.66], [1.955, 7.841, -7.641], [5.898, 3.882, -7.712], [1.954, 11.721, -7.653], [5.773, 7.865, -7.567], [3.987, 0.016, -6.31], [3.932, 3.899, -6.283], [3.857, 7.842, -6.194], [0.064, -0.003, -6.202], [-0.031, 3.924, -6.246], [-0.034, 7.849, -6.263], [3.921, 1.96, -4.852], [3.921, 5.881, -4.852], [3.921, 9.802, -4.852], [0.0, 1.96, -4.852], [0.0, 5.881, -4.852], [0.0, 9.802, -4.852], [5.881, 9.802, -3.465], [5.881, 1.96, -3.465], [5.881, 5.881, -3.465], [1.96, 9.802, -3.465], [1.96, 1.96, -3.465], [1.96, 5.881, -3.465], [5.881, 0.0, -2.079], [5.881, 3.921, -2.079], [5.881, 7.841, -2.079], [1.96, 0.0, -2.079], [1.96, 3.921, -2.079], [1.96, 7.841, -2.079], [0.0, 7.841, -0.693], [0.0, 0.0, -0.693], [0.0, 3.921, -0.693], [3.921, 7.841, -0.693], [3.921, 0.0, -0.693], [3.921, 3.921, -0.693], [0.0, 9.802, 0.693], [0.0, 1.96, 0.693], [0.0, 5.881, 0.693], [3.921, 9.802, 0.693], [3.921, 1.96, 0.693], [3.921, 5.881, 0.693], [1.96, 5.881, 2.079], [1.96, 9.802, 2.079], [1.96, 1.96, 2.079], [5.881, 5.881, 2.079], [5.881, 9.802, 2.079], [5.881, 1.96, 2.079], [1.96, 7.841, 3.465], [1.96, 0.0, 3.465], [1.96, 3.921, 3.465], [5.881, 7.841, 3.465], [5.881, 0.0, 3.465], [5.881, 3.921, 3.465], [3.921, 3.921, 4.852], [3.921, 7.841, 4.852], [3.921, 0.0, 4.852], [7.841, 3.921, 4.852], [7.841, 7.841, 4.852], [7.841, 0.0, 4.852], [3.863, 5.88, 6.274], [3.963, 9.798, 6.265], [3.938, 1.956, 6.212], [7.814, 5.878, 6.25], [7.898, 9.82, 6.216], [7.841, 1.948, 6.232], [5.842, 5.921, 7.639], [1.964, 1.877, 7.606], [5.976, 9.883, 7.639], [1.984, 9.82, 7.68], [1.897, 5.839, 7.712], [5.896, 1.935, 7.651], [6.105, 7.908, 9.002], [1.797, 7.842, 9.053], [3.924, 2.31, 9.106], [5.954, 3.983, 9.044], [1.707, 3.822, 9.058], [2.109, 11.75, 9.164], [5.766, 11.778, 9.178], [7.852, 10.048, 9.626], [7.866, 0.656, 10.298], [7.702, 3.072, 10.445], [3.776, 4.302, 10.529], [3.454, 6.715, 10.658], [4.658, 9.092, 10.708], [7.832, 7.424, 10.754], [3.919, 11.628, 10.986], [2.218, 9.149, 11.295], [5.849, 5.26, 11.394], [2.352, 2.521, 11.54], [5.275, 2.463, 11.618], [5.77, 7.508, 12.249], [1.843, 7.008, 12.447], [7.773, 1.067, 12.588], [2.281, 0.456, 12.749], [5.424, 0.458, 12.815], [7.71, 9.843, 12.815], [7.751, 3.801, 13.178], [3.938, 6.533, 13.432], [7.608, 6.498, 13.369], [3.793, 9.656, 13.592], [3.823, 3.77, 13.541], [5.832, 2.104, 14.577], [1.841, 2.098, 14.549], [1.715, 8.117, 14.66], [5.861, 8.162, 14.738], [1.822, 5.216, 14.82], [1.677, 11.026, 14.759], [5.93, 10.988, 14.77], [5.805, 5.095, 14.995], [3.778, 6.682, 16.3], [3.793, 0.705, 16.196], [7.724, 6.658, 16.355], [7.753, 0.76, 16.292], [3.729, 9.566, 16.368], [3.728, 3.654, 16.284], [7.774, 9.512, 16.347], [7.821, 3.631, 16.179], [5.697, 5.152, 17.821], [5.772, 10.978, 17.676], [1.848, 5.15, 17.786], [1.862, 11.038, 17.846], [5.683, 8.092, 17.768], [5.746, 2.244, 17.535], [1.872, 8.103, 17.892], [1.89, 2.166, 17.75], [3.8, 3.616, 19.249], [3.811, 9.585, 19.38], [7.685, 3.658, 18.993], [7.67, 9.574, 19.281], [3.74, 6.558, 19.326], [4.024, 0.766, 19.222], [7.679, 6.664, 19.216], [7.618, 0.814, 19.178]]}, "structure_relaxed_in_r2scan": {"lattice_angstrom": [[7.841, 0.0, 0.0], [0.0, 11.762, 0.0], [-3.032, 5.882, 36.861]], "species": ["Pd", "Pd", "Pd", "Pd", "Pb", "Pb", "Pd", "Pd", "Pd", "Pb", "Si", "Pb", "Pd", "Si", "Si", "Si", "Si", "Pd", "Pd", "Pd", "Pd", "Pd", "Ge", "Pd", "Pd", "Pd", "Ge", "Si", "Pd", "Ge", "Pd", "Ge", "Ge", "Ge", "Pd", "Ge", "Pd", "Si", "Si", "Si", "Si", "Si", "Si", "Ge", "Ge", "Ge", "Ge", "Ge", "Ge", "Si", "Si", "Si", "Si", "Si", "Si", "Ge", "Ge", "Ge", "Ge", "Ge", "Ge", "Si", "Si", "Si", "Si", "Si", "Si", "Ge", "Ge", "Ge", "Ge", "Ge", "Ge", "Si", "Si", "Si", "Si", "Si", "Si", "Ge", "Ge", "Ge", "Ge", "Ge", "Ge", "Si", "Si", "Si", "Si", "Si", "Si", "Ge", "Ge", "Ge", "Ge", "Ge", "Ge", "Si", "Si", "Si", "Si", "Si", "Si", "Ge", "Ge", "Ge", "Ge", "Ge", "Ge", "Si", "Si", "Si", "Si", "Si", "Si", "Ge", "Ge", "Pd", "Ge", "Ge", "Ge", "Ge", "Pd", "Si", "Pd", "Si", "Pd", "Ge", "Pd", "Pd", "Pd", "Pd", "Pd", "Pd", "Si", "Si", "Pd", "Si", "Si", "Pb", "Pb", "Pd", "Pd", "Pb", "Pb", "Pd", "Pd", "Pd", "Pd", "Pd", "Pd", "Pd", "Pd", "Pb", "Pb", "Pb", "Pb", "Pd", "Pd", "Pd", "Pd", "Pd", "Pd", "Pd", "Pd", "Pd", "Pd", "Pd", "Pd", "Pb", "Pb", "Pb", "Pb", "Pd", "Pd", "Pd", "Pd"], "cartesian_positions_angstrom": [[0.907, 2.127, -16.13], [4.794, 2.436, -15.875], [1.009, 10.926, -16.046], [4.7, 11.083, -16.109], [1.067, 5.917, -15.688], [4.926, 6.239, -15.948], [-0.335, 8.215, -15.134], [3.033, 8.669, -15.304], [2.436, 3.84, -14.405], [6.789, 0.637, -14.63], [5.352, 9.284, -14.814], [2.854, 0.81, -14.633], [7.042, 3.676, -14.379], [4.751, 3.421, -13.687], [1.251, 9.768, -14.038], [3.243, 5.561, -12.846], [7.187, 6.908, -12.948], [3.997, 10.306, -13.165], [1.767, 7.613, -13.06], [6.951, 9.39, -12.773], [4.849, 7.463, -13.326], [5.649, 5.106, -12.176], [0.612, 2.66, -12.53], [3.153, 3.103, -11.823], [5.96, 2.317, -11.866], [0.812, 5.128, -12.363], [5.923, -0.325, -11.743], [2.528, 0.567, -11.765], [1.528, 10.154, -11.658], [3.552, 8.385, -11.349], [0.216, 0.787, -10.772], [3.854, 6.054, -10.38], [7.808, 6.36, -10.296], [7.642, 9.001, -10.283], [3.965, 10.597, -10.346], [4.048, 1.515, -10.065], [8.102, 3.448, -10.112], [1.915, 5.873, -8.953], [6.3, 1.942, -9.238], [1.989, 9.809, -9.112], [5.836, 5.911, -8.993], [5.746, 9.804, -9.005], [1.844, 1.916, -9.112], [1.909, 3.868, -7.633], [6.02, 0.03, -7.68], [1.977, 7.885, -7.636], [5.918, 3.86, -7.724], [1.928, 11.74, -7.649], [5.78, 7.868, -7.578], [3.967, 0.02, -6.307], [3.936, 3.895, -6.285], [3.874, 7.843, -6.188], [0.036, -0.0, -6.201], [-0.029, 3.922, -6.232], [-0.022, 7.855, -6.267], [3.921, 1.96, -4.852], [3.921, 5.881, -4.852], [3.921, 9.802, -4.852], [0.0, 1.96, -4.852], [0.0, 5.881, -4.852], [0.0, 9.802, -4.852], [5.881, 9.802, -3.465], [5.881, 1.96, -3.465], [5.881, 5.881, -3.465], [1.96, 9.802, -3.465], [1.96, 1.96, -3.465], [1.96, 5.881, -3.465], [5.881, 0.0, -2.079], [5.881, 3.921, -2.079], [5.881, 7.841, -2.079], [1.96, 0.0, -2.079], [1.96, 3.921, -2.079], [1.96, 7.841, -2.079], [0.0, 7.841, -0.693], [0.0, 0.0, -0.693], [0.0, 3.921, -0.693], [3.921, 7.841, -0.693], [3.921, 0.0, -0.693], [3.921, 3.921, -0.693], [0.0, 9.802, 0.693], [0.0, 1.96, 0.693], [0.0, 5.881, 0.693], [3.921, 9.802, 0.693], [3.921, 1.96, 0.693], [3.921, 5.881, 0.693], [1.96, 5.881, 2.079], [1.96, 9.802, 2.079], [1.96, 1.96, 2.079], [5.881, 5.881, 2.079], [5.881, 9.802, 2.079], [5.881, 1.96, 2.079], [1.96, 7.841, 3.465], [1.96, 0.0, 3.465], [1.96, 3.921, 3.465], [5.881, 7.841, 3.465], [5.881, 0.0, 3.465], [5.881, 3.921, 3.465], [3.921, 3.921, 4.852], [3.921, 7.841, 4.852], [3.921, 0.0, 4.852], [7.841, 3.921, 4.852], [7.841, 7.841, 4.852], [7.841, 0.0, 4.852], [3.871, 5.877, 6.282], [3.954, 9.803, 6.26], [3.924, 1.954, 6.203], [7.82, 5.882, 6.249], [7.892, 9.826, 6.212], [7.834, 1.942, 6.248], [5.856, 5.918, 7.648], [1.966, 1.871, 7.621], [5.961, 9.868, 7.62], [1.982, 9.856, 7.668], [1.9, 5.846, 7.726], [5.868, 1.903, 7.647], [6.119, 7.914, 8.995], [1.779, 7.891, 9.03], [3.926, 2.222, 9.207], [5.985, 3.946, 9.03], [1.727, 3.817, 9.092], [2.097, 11.755, 9.197], [5.755, 11.743, 9.196], [7.844, 10.006, 9.643], [7.841, 0.644, 10.297], [7.713, 3.096, 10.502], [3.834, 4.268, 10.554], [3.327, 6.63, 10.648], [4.63, 9.028, 10.709], [7.879, 7.363, 10.716], [3.904, 11.59, 11.05], [2.206, 9.128, 11.285], [5.815, 5.336, 11.33], [2.368, 2.601, 11.571], [5.279, 2.503, 11.655], [5.797, 7.545, 12.304], [1.817, 7.007, 12.476], [7.778, 1.127, 12.584], [2.249, 0.503, 12.749], [5.464, 0.465, 12.82], [7.717, 9.882, 12.773], [7.691, 3.823, 13.251], [3.93, 6.522, 13.407], [7.6, 6.491, 13.363], [3.794, 9.68, 13.604], [3.838, 3.773, 13.615], [5.859, 2.102, 14.596], [1.811, 2.133, 14.557], [1.71, 8.166, 14.6], [5.845, 8.166, 14.749], [1.815, 5.252, 14.859], [1.674, 11.052, 14.751], [5.96, 10.975, 14.756], [5.8, 5.139, 15.053], [3.774, 6.712, 16.324], [3.794, 0.692, 16.193], [7.736, 6.701, 16.373], [7.754, 0.75, 16.332], [3.742, 9.552, 16.374], [3.722, 3.674, 16.319], [7.782, 9.507, 16.344], [7.819, 3.66, 16.218], [5.692, 5.175, 17.87], [5.784, 10.972, 17.682], [1.857, 5.161, 17.83], [1.868, 11.018, 17.851], [5.679, 8.082, 17.829], [5.742, 2.252, 17.542], [1.876, 8.112, 17.921], [1.898, 2.16, 17.748], [3.807, 3.613, 19.252], [3.824, 9.584, 19.392], [7.69, 3.66, 19.024], [7.673, 9.574, 19.269], [3.723, 6.572, 19.366], [4.005, 0.766, 19.192], [7.686, 6.665, 19.249], [7.639, 0.82, 19.194]]}}, {"contact_face": "(110)", "contact_strains_percent": [2.1, -3.7], "area_angstrom2": 92.2, "formula": "Ge48Pb16Pd58Si55", "electron_barrier_eV": 0.75, "hole_barrier_eV": 0.28, "interface_energy_J_per_m2": -0.03, "depth_of_the_deepest_atom_whose_bonding_differs_from_the_bulks_angstrom": 4.2, "k_mesh": [6, 2, 1], "largest_force_eV_per_angstrom": 0.078, "relaxation_settled": true, "thickest_mixed_layer_angstrom": 5.1, "contact_atoms": 74, "contact_atoms_over_3.6_angstrom_from_the_semiconductors": 25, "structure_from_the_learned_potential": {"lattice_angstrom": [[3.921, 3.921, 0.0], [-11.762, 11.762, 0.0], [0.941, -0.059, 36.572]], "species": ["Pd", "Pd", "Pd", "Pd", "Pd", "Pd", "Pd", "Pd", "Si", "Pb", "Pd", "Pb", "Pd", "Pb", "Si", "Si", "Si", "Si", "Pd", "Pd", "Pd", "Pd", "Ge", "Si", "Pd", "Pd", "Ge", "Pb", "Pd", "Pd", "Ge", "Ge", "Pd", "Ge", "Ge", "Pd", "Pd", "Si", "Si", "Si", "Si", "Si", "Si", "Ge", "Ge", "Ge", "Ge", "Ge", "Ge", "Si", "Si", "Si", "Si", "Si", "Si", "Ge", "Ge", "Ge", "Ge", "Ge", "Ge", "Si", "Si", "Si", "Si", "Si", "Si", "Ge", "Ge", "Ge", "Ge", "Ge", "Ge", "Si", "Si", "Si", "Si", "Si", "Si", "Ge", "Ge", "Ge", "Ge", "Ge", "Ge", "Si", "Si", "Si", "Si", "Si", "Si", "Ge", "Ge", "Ge", "Ge", "Ge", "Ge", "Si", "Si", "Si", "Si", "Si", "Si", "Ge", "Ge", "Ge", "Ge", "Ge", "Ge", "Si", "Si", "Si", "Si", "Si", "Si", "Ge", "Ge", "Ge", "Ge", "Ge", "Ge", "Pd", "Si", "Pd", "Si", "Pd", "Si", "Si", "Pd", "Pd", "Pd", "Pd", "Pd", "Pd", "Si", "Pd", "Si", "Si", "Pd", "Pb", "Pb", "Pb", "Pd", "Pb", "Pd", "Pd", "Pd", "Pd", "Pd", "Pd", "Pd", "Pd", "Pd", "Pb", "Pb", "Pb", "Pb", "Pd", "Pd", "Pd", "Pd", "Pd", "Pd", "Pd", "Pd", "Pd", "Pd", "Pd", "Pd", "Pb", "Pb", "Pb", "Pb", "Pd", "Pd", "Pd", "Pd"], "cartesian_positions_angstrom": [[-4.316, 8.654, -16.116], [-6.27, 6.63, -16.086], [1.579, 2.964, -16.012], [-1.177, 5.843, -16.021], [-9.25, 9.613, -15.888], [-7.297, 11.578, -15.904], [-3.124, 3.794, -15.678], [-0.612, 1.181, -15.61], [0.951, 5.204, -15.002], [-7.794, 14.096, -14.557], [-6.662, 8.972, -14.554], [-2.143, 7.996, -14.485], [-9.861, 12.206, -14.48], [-4.775, 11.027, -14.519], [-4.898, 7.256, -14.242], [-1.796, 4.934, -13.964], [0.591, 2.44, -13.906], [-8.267, 10.557, -13.849], [-1.836, 2.634, -13.365], [-4.076, 5.269, -13.19], [0.308, 4.496, -12.71], [-6.456, 10.59, -12.202], [0.157, 7.132, -11.746], [-5.411, 8.225, -12.135], [-9.78, 13.628, -11.978], [-7.816, 8.103, -11.974], [-7.225, 12.891, -11.948], [3.264, 4.392, -11.784], [-9.368, 10.795, -11.772], [-2.063, 5.221, -11.386], [-4.04, 9.954, -10.707], [-4.199, 6.385, -10.847], [-0.209, 2.843, -10.462], [0.14, 5.306, -10.037], [-7.766, 9.668, -10.146], [-7.889, 14.052, -9.972], [-2.224, 8.135, -11.297], [1.641, 2.024, -9.246], [-1.99, 9.701, -9.242], [-2.011, 5.795, -9.011], [-1.743, 2.0, -8.921], [-5.732, 9.82, -8.967], [-9.781, 9.871, -8.93], [2.031, 3.88, -7.665], [-9.834, 11.892, -7.676], [-5.867, 7.759, -7.713], [-1.964, 7.826, -7.706], [-5.854, 11.783, -7.588], [-2.03, 3.917, -7.531], [-7.794, 7.839, -6.248], [-7.864, 11.79, -6.263], [-0.066, 7.835, -6.213], [-3.921, 7.828, -6.283], [0.015, -0.009, -6.231], [0.024, 3.929, -6.256], [-7.841, 9.802, -4.852], [-7.841, 13.722, -4.852], [-3.921, 5.881, -4.852], [-3.921, 9.802, -4.852], [0.0, 1.96, -4.852], [0.0, 5.881, -4.852], [-5.881, 5.881, -3.465], [-5.881, 9.802, -3.465], [1.96, 5.881, -3.465], [-1.96, 5.881, -3.465], [-9.802, 9.802, -3.465], [1.96, 1.96, -3.465], [-5.881, 7.841, -2.079], [-5.881, 11.762, -2.079], [-1.96, 3.921, -2.079], [-1.96, 7.841, -2.079], [-9.802, 11.762, -2.079], [1.96, 3.921, -2.079], [0.0, 7.841, -0.693], [-3.921, 7.841, -0.693], [0.0, 0.0, -0.693], [0.0, 3.921, -0.693], [-3.921, 11.762, -0.693], [-7.841, 11.762, -0.693], [-3.921, 5.881, 0.693], [-3.921, 9.802, 0.693], [0.0, 1.96, 0.693], [0.0, 5.881, 0.693], [-7.841, 9.802, 0.693], [-7.841, 13.722, 0.693], [1.96, 5.881, 2.079], [-1.96, 5.881, 2.079], [-9.802, 9.802, 2.079], [1.96, 1.96, 2.079], [-5.881, 5.881, 2.079], [-5.881, 9.802, 2.079], [-1.96, 3.921, 3.465], [-1.96, 7.841, 3.465], [-9.802, 11.762, 3.465], [1.96, 3.921, 3.465], [-5.881, 7.841, 3.465], [-5.881, 11.762, 3.465], [0.0, 0.0, 4.852], [0.0, 3.921, 4.852], [-3.921, 11.762, 4.852], [-7.841, 11.762, 4.852], [0.0, 7.841, 4.852], [-3.921, 7.841, 4.852], [0.002, 1.967, 6.25], [-0.039, 5.879, 6.255], [-7.856, 9.825, 6.3], [-7.774, 13.711, 6.239], [-3.887, 5.879, 6.199], [-3.925, 9.785, 6.224], [-1.924, 9.744, 7.531], [-1.986, 2.013, 7.624], [-9.732, 13.764, 7.613], [-5.864, 9.692, 7.668], [-2.011, 5.901, 7.677], [-9.809, 9.923, 7.803], [-5.435, 11.719, 8.908], [1.988, 3.982, 8.982], [-2.094, 7.891, 9.001], [-2.147, 3.935, 9.024], [-5.908, 7.648, 9.054], [-9.966, 12.093, 9.339], [-7.802, 14.055, 9.532], [-0.052, 3.701, 10.271], [-9.072, 9.911, 10.515], [-7.607, 11.842, 10.483], [-6.215, 9.835, 10.486], [-3.858, 8.586, 10.536], [-0.278, 7.866, 10.543], [-0.208, 1.175, 10.611], [-3.753, 11.145, 10.707], [-4.831, 6.391, 11.103], [1.921, 2.903, 11.444], [-2.066, 3.54, 11.567], [-0.212, 5.656, 11.638], [-5.594, 11.924, 12.123], [-7.416, 13.394, 12.34], [-2.681, 9.407, 12.492], [3.692, 3.908, 12.7], [-0.734, 8.117, 12.923], [-2.715, 6.144, 13.023], [-9.123, 11.397, 13.182], [-6.026, 9.001, 13.193], [1.966, 5.298, 13.314], [0.054, 3.276, 13.456], [-4.013, 11.002, 13.572], [-9.116, 14.37, 14.5], [-6.524, 11.672, 14.532], [-5.314, 6.541, 14.572], [-3.374, 8.467, 14.626], [-2.408, 3.797, 14.744], [-0.465, 5.769, 14.746], [0.547, 0.822, 14.806], [-8.277, 9.534, 14.985], [-6.865, 13.974, 16.196], [2.005, 5.187, 16.186], [-0.938, 8.138, 16.158], [-3.871, 11.02, 16.311], [-8.826, 12.018, 16.215], [0.05, 3.249, 16.258], [-2.905, 6.16, 16.18], [-5.786, 9.067, 16.118], [-8.304, 9.609, 17.766], [0.54, 0.775, 17.737], [-2.393, 3.719, 17.675], [-5.338, 6.644, 17.609], [-6.348, 11.544, 17.595], [2.498, 2.743, 17.597], [-0.432, 5.693, 17.639], [-3.374, 8.579, 17.613], [-8.85, 12.063, 19.174], [0.05, 3.275, 19.126], [-2.842, 6.078, 19.135], [-5.862, 9.087, 19.068], [-6.838, 13.966, 19.11], [2.052, 5.227, 19.109], [-0.918, 8.11, 19.088], [-3.932, 11.065, 19.14]]}, "structure_relaxed_in_r2scan": {"lattice_angstrom": [[3.921, 3.921, 0.0], [-11.762, 11.762, 0.0], [0.898, -0.071, 36.641]], "species": ["Pd", "Pd", "Pd", "Pd", "Pd", "Pd", "Pd", "Pd", "Si", "Pb", "Pd", "Pb", "Pd", "Pb", "Si", "Si", "Si", "Si", "Pd", "Pd", "Pd", "Pd", "Ge", "Si", "Pd", "Pd", "Ge", "Pb", "Pd", "Pd", "Ge", "Ge", "Pd", "Ge", "Ge", "Pd", "Pd", "Si", "Si", "Si", "Si", "Si", "Si", "Ge", "Ge", "Ge", "Ge", "Ge", "Ge", "Si", "Si", "Si", "Si", "Si", "Si", "Ge", "Ge", "Ge", "Ge", "Ge", "Ge", "Si", "Si", "Si", "Si", "Si", "Si", "Ge", "Ge", "Ge", "Ge", "Ge", "Ge", "Si", "Si", "Si", "Si", "Si", "Si", "Ge", "Ge", "Ge", "Ge", "Ge", "Ge", "Si", "Si", "Si", "Si", "Si", "Si", "Ge", "Ge", "Ge", "Ge", "Ge", "Ge", "Si", "Si", "Si", "Si", "Si", "Si", "Ge", "Ge", "Ge", "Ge", "Ge", "Ge", "Si", "Si", "Si", "Si", "Si", "Si", "Ge", "Ge", "Ge", "Ge", "Ge", "Ge", "Pd", "Si", "Pd", "Si", "Pd", "Si", "Si", "Pd", "Pd", "Pd", "Pd", "Pd", "Pd", "Si", "Pd", "Si", "Si", "Pd", "Pb", "Pb", "Pb", "Pd", "Pb", "Pd", "Pd", "Pd", "Pd", "Pd", "Pd", "Pd", "Pd", "Pd", "Pb", "Pb", "Pb", "Pb", "Pd", "Pd", "Pd", "Pd", "Pd", "Pd", "Pd", "Pd", "Pd", "Pd", "Pd", "Pd", "Pb", "Pb", "Pb", "Pb", "Pd", "Pd", "Pd", "Pd"], "cartesian_positions_angstrom": [[-4.264, 8.636, -16.083], [-6.204, 6.607, -16.026], [1.603, 2.966, -16.053], [-1.126, 5.834, -16.028], [-9.22, 9.66, -15.914], [-7.258, 11.618, -15.904], [-3.041, 3.73, -15.718], [-0.579, 1.167, -15.605], [0.997, 5.191, -15.006], [-7.764, 14.121, -14.594], [-6.645, 8.957, -14.59], [-2.077, 7.97, -14.48], [-9.806, 12.221, -14.501], [-4.753, 11.032, -14.578], [-4.868, 7.298, -14.175], [-1.784, 4.895, -14.009], [0.622, 2.467, -13.947], [-8.214, 10.562, -13.906], [-1.786, 2.61, -13.305], [-3.997, 5.256, -13.202], [0.288, 4.518, -12.749], [-6.395, 10.595, -12.252], [0.194, 7.137, -11.697], [-5.256, 8.174, -12.005], [-9.803, 13.592, -11.989], [-7.707, 8.11, -12.024], [-7.292, 12.831, -11.877], [3.31, 4.352, -11.765], [-9.313, 10.714, -11.855], [-2.013, 5.358, -11.362], [-4.013, 9.995, -10.683], [-4.182, 6.327, -10.749], [-0.24, 2.849, -10.478], [0.147, 5.319, -9.991], [-7.765, 9.624, -10.158], [-7.95, 13.997, -9.931], [-2.056, 8.322, -11.296], [1.575, 2.056, -9.221], [-1.985, 9.695, -9.159], [-2.006, 5.805, -8.956], [-1.737, 1.995, -8.899], [-5.743, 9.848, -8.97], [-9.787, 9.853, -8.954], [2.014, 3.886, -7.633], [-9.854, 11.888, -7.699], [-5.891, 7.781, -7.701], [-1.98, 7.817, -7.662], [-5.885, 11.791, -7.579], [-2.03, 3.908, -7.529], [-7.825, 7.844, -6.242], [-7.891, 11.79, -6.26], [-0.058, 7.833, -6.201], [-3.94, 7.825, -6.264], [0.018, -0.016, -6.218], [0.013, 3.933, -6.239], [-7.841, 9.802, -4.852], [-7.841, 13.722, -4.852], [-3.921, 5.881, -4.852], [-3.921, 9.802, -4.852], [0.0, 1.96, -4.852], [0.0, 5.881, -4.852], [-5.881, 5.881, -3.465], [-5.881, 9.802, -3.465], [1.96, 5.881, -3.465], [-1.96, 5.881, -3.465], [-9.802, 9.802, -3.465], [1.96, 1.96, -3.465], [-5.881, 7.841, -2.079], [-5.881, 11.762, -2.079], [-1.96, 3.921, -2.079], [-1.96, 7.841, -2.079], [-9.802, 11.762, -2.079], [1.96, 3.921, -2.079], [0.0, 7.841, -0.693], [-3.921, 7.841, -0.693], [0.0, 0.0, -0.693], [0.0, 3.921, -0.693], [-3.921, 11.762, -0.693], [-7.841, 11.762, -0.693], [-3.921, 5.881, 0.693], [-3.921, 9.802, 0.693], [0.0, 1.96, 0.693], [0.0, 5.881, 0.693], [-7.841, 9.802, 0.693], [-7.841, 13.722, 0.693], [1.96, 5.881, 2.079], [-1.96, 5.881, 2.079], [-9.802, 9.802, 2.079], [1.96, 1.96, 2.079], [-5.881, 5.881, 2.079], [-5.881, 9.802, 2.079], [-1.96, 3.921, 3.465], [-1.96, 7.841, 3.465], [-9.802, 11.762, 3.465], [1.96, 3.921, 3.465], [-5.881, 7.841, 3.465], [-5.881, 11.762, 3.465], [0.0, 0.0, 4.852], [0.0, 3.921, 4.852], [-3.921, 11.762, 4.852], [-7.841, 11.762, 4.852], [0.0, 7.841, 4.852], [-3.921, 7.841, 4.852], [-0.009, 1.964, 6.234], [-0.04, 5.875, 6.248], [-7.864, 9.819, 6.272], [-7.779, 13.709, 6.233], [-3.9, 5.881, 6.203], [-3.906, 9.797, 6.209], [-1.928, 9.777, 7.549], [-1.987, 1.997, 7.609], [-9.756, 13.75, 7.573], [-5.86, 9.703, 7.594], [-2.012, 5.92, 7.663], [-9.801, 9.921, 7.773], [-5.592, 11.691, 8.92], [1.98, 3.947, 8.947], [-2.121, 7.907, 8.988], [-2.186, 3.936, 8.992], [-5.95, 7.718, 9.045], [-9.975, 12.062, 9.309], [-7.793, 14.105, 9.569], [-0.04, 3.715, 10.27], [-9.026, 9.994, 10.578], [-7.558, 11.848, 10.462], [-6.219, 9.73, 10.7], [-3.875, 8.606, 10.524], [-0.29, 7.86, 10.534], [-0.231, 1.175, 10.596], [-3.826, 11.134, 10.649], [-4.841, 6.399, 11.112], [1.91, 2.954, 11.459], [-2.065, 3.48, 11.504], [-0.233, 5.663, 11.622], [-5.565, 11.993, 12.137], [-7.38, 13.463, 12.3], [-2.661, 9.362, 12.477], [3.686, 3.971, 12.706], [-0.686, 8.116, 12.937], [-2.658, 6.113, 13.052], [-9.111, 11.48, 13.25], [-5.974, 9.045, 13.392], [1.944, 5.352, 13.388], [0.018, 3.344, 13.467], [-3.958, 11.025, 13.527], [-9.11, 14.326, 14.42], [-6.516, 11.71, 14.473], [-5.284, 6.534, 14.588], [-3.332, 8.459, 14.624], [-2.415, 3.837, 14.827], [-0.478, 5.814, 14.837], [0.513, 0.84, 14.838], [-8.272, 9.534, 15.026], [-6.864, 13.985, 16.212], [1.995, 5.212, 16.25], [-0.944, 8.168, 16.231], [-3.854, 11.009, 16.32], [-8.822, 12.021, 16.202], [0.046, 3.268, 16.28], [-2.914, 6.189, 16.247], [-5.768, 9.052, 16.22], [-8.291, 9.609, 17.802], [0.575, 0.79, 17.762], [-2.402, 3.732, 17.737], [-5.334, 6.659, 17.716], [-6.343, 11.563, 17.595], [2.519, 2.756, 17.563], [-0.44, 5.705, 17.701], [-3.352, 8.594, 17.692], [-8.805, 12.064, 19.147], [0.072, 3.258, 19.124], [-2.854, 6.084, 19.178], [-5.854, 9.096, 19.111], [-6.836, 13.999, 19.137], [2.059, 5.219, 19.134], [-0.924, 8.104, 19.152], [-3.931, 11.071, 19.171]]}}], "notes_on_the_results": {"notes": ["in all of its cells the two crystals have mixed, so the interface isn't abrupt: the barrier there is that of the mixed layer found, and not of the contact's own crystal and face, and the interface energy includes the heat of that reaction, as far as this thin cell and short search let it go", "the search could add or remove atoms at the chemical potentials given, as if from a reservoir, and the interface energy includes what that gained; had the two crystals been their only source, with pure elements left over, the same cells would give 0.04 J/m², or less if those elements reacted in turn"]}, "run_times": ["structure search with the learned potential PET-MAD, 4 runs (133 to 177 atoms): 637 to 950 s each on 16 vCPUs (AMD EPYC).", "r²SCAN relaxation in our DFT code, 4 runs (133 to 177 atoms): 204 to 350 s each on 16 vCPUs (AMD EPYC).", "r²SCAN single point in our DFT code (169 atoms): 543 s on 60 vCPUs (AMD EPYC).", "r²SCAN single point in our DFT code, 2 runs (133 to 177 atoms): 325 to 528 s each on 16 vCPUs (AMD EPYC, Intel Xeon).", "r²SCAN single point in our DFT code (177 atoms): 235 s on 60 vCPUs (AMD EPYC)."]}